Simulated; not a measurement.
{"formula": "Sr2CeMnO6", "space_group": "P2_1/c", "property": "band gap", "method": {"name": "HSE06, without phonons or spin–orbit coupling", "program": "dft", "known_error": "In our tests on 44 magnetic insulators of 3d metals, HSE06 missed the measured gap, mostly an edge of absorption, by 0.7 eV on average, and was usually too wide."}, "notes": ["Excitations within a partly filled d shell can absorb light far below this gap.", "Coordinates of k are in the reciprocal axes of the conventional cell.", "The remaining notes are on the crystal's structure and ground state.", "r²SCAN+U can choose the wrong magnetic order, or give one to a crystal that really has none."], "values": {"band_gap_eV": 3.77, "gap_type": "direct", "valence_top_at": "Γ", "conduction_bottom_at": "Γ", "least_direct_gap_eV": 3.77, "sizes_of_the_largest_moments_within_atomic_spheres_μB": {"Mn": 2.67}}, "structure": {"cell": {"a": 5.761, "b": 5.744, "c": 9.921, "beta": 125.07}, "sites": [["Sr", "4e", 0.258, 0.0241, 0.7519], ["Ce", "2a", 0, 0, 0], ["Mn", "2d", 0.5, 0, 0.5], ["O", "4e", 0.2046, 0.0108, 0.2687], ["O", "4e", 0.2766, 0.7059, 0.0341], ["O", "4e", 0.3311, 0.2393, 0.034]], "relaxed_in": "r²SCAN+U (U = 1 eV on Ce and 1.7 eV on Mn)", "starting_structure": "a calculated one from the Alexandria database"}, "ground_state": {"method": "r²SCAN+U", "program": "dft", "energy_above_hull_meV_per_atom": 47, "band_gap_eV": 2.57, "magnetic_order": "antiferromagnetic"}, "notes_on_the_results": {"notes": ["The valence bands are as high at a point near k = (0.5, 0.25, −0.5), to within 0.01 eV."]}, "run_times": {"this_property": ["HSE06 single point with band energies (20 atoms, 36 k-points, bands at 10 k-points, spin-polarised): 6.4 min on 16 vCPUs (AMD EPYC)."]}}